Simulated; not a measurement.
{"formula": "Ni12Pt3Cu", "space_group": "P4/mmm", "property": "electric field gradients and quadrupole couplings", "method": {"name": "r²SCAN", "program": "dft", "known_error": "In our tests on 74 crystals, none a known magnet or with a U, 83 quadrupole couplings lay typically 10% from the measured ones, but small ones can be far off, and in four salts with nearly degenerate d orbitals Fe's Mössbauer splittings were mostly 1.6 to 3 times too large."}, "notes": ["Spin–orbit coupling is left out, which can move the gradients at and beside Pt. In our tests it moved some heavy elements' by next to nothing, and Bi's in Bi₂Se₃ by over half.", "The gradients are those of the magnetic state, whose order, uneven filling of the orbitals or slight distortion can give a site a gradient or an asymmetry that the structure's symmetry forbids.", "The remaining notes are on the crystal's structure and ground state.", "r²SCAN can give a metal moments that are too large, or that the real one lacks, and can choose the wrong order."], "caution": "Some of these results are doubtful; see the notes after them.", "values": {"sites": null}, "structure": {"cell": {"a": 3.605, "c": 14.273}, "sites": [["Ni", "1a", 0, 0, 0], ["Ni", "1b", 0, 0, 0.5], ["Ni", "2g", 0, 0, 0.2547], ["Ni", "4i", 0, 0.5, 0.1279], ["Ni", "4i", 0, 0.5, 0.3817], ["Pt", "1c", 0.5, 0.5, 0], ["Pt", "2h", 0.5, 0.5, 0.2552], ["Cu", "1d", 0.5, 0.5, 0.5]], "relaxed_in": "r²SCAN", "starting_structure": "a calculated one from the Alexandria database"}, "ground_state": {"method": "r²SCAN", "program": "dft", "energy_above_hull_meV_per_atom": 20, "magnetic_order": "ferromagnetic"}, "notes_on_the_results": {"notes": ["The gradients are for atoms at rest. Vzz is the tensor's principal value of largest size, in 10²¹ V/m², and η its asymmetry. A site's number counts its element's sites in the structure's order. None is given as a value, since a gradient at Pt didn't settle.", "The gradient at Pt1 didn't settle, since its Vzz of about −0.19 changes by 0.55 on a coarser mesh of k-points.", "The gradient at Pt2 didn't settle, since its Vzz of about +0.29 changes by 0.38 on a coarser mesh of k-points.", "Vzz at other sites: Ni1 +0.96, Ni2 +2.80, Ni3 +0.74, Ni4 +0.67, Ni5 +1.27 (with η = 0.81, so of unsure sign), Cu +1.16.", "At another element's site that isn't called unsure, a coarser mesh of k-points may change the gradient by up to a quarter, or by 0.04 × 10²¹ V/m² where it is small."]}, "run_times": {"this_property": ["r²SCAN single point with electric field gradients, 2 runs (16 atoms, spin-polarised, 800 eV cutoff): 2.2 min (972 k-points) and 2.5 min (484 k-points) on 16 vCPUs."]}}